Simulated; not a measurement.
{"formula": "C5H2Br2S3", "space_group": "P2_1/c", "property": "Bader charges", "method": {"name": "r²SCAN+rVV10, with Bader's analysis of the density", "program": "our DFT code", "known_error": "In our tests on over 100 crystals, our DFT code's and VASP's mean charges of an element differed by 0.01 e in the median, and by about 0.3 e at most, in perchlorates, where our DFT code's match a calculation with all the electrons."}, "notes": ["Sites are numbered by element in the order of the structure's list, and are given only where an element's atoms differ by 0.05 e or more.", "A Bader charge is not an oxidation state: in a salt it's usually smaller, and in an alloy it also counts how the atoms share the space.", "Our own script averages the atoms' charges, and gives any maximum of the density on a bond between two like atoms of a non-metal or metalloid to those atoms.", "The remaining notes are on the crystal's structure and ground state.", "In a crystal of molecules, the gap in r²SCAN+rVV10 was typically 35 to 45% narrower than by G₀W₀ in our tests."], "structure": {"cell": {"a": 7.403, "b": 10.992, "c": 11.136, "beta": 113.77}, "sites": [["C", "4e", 0.0056, 0.2015, 0.4576], ["C", "4e", 0.0885, 0.5429, 0.1922], ["C", "4e", 0.1118, 0.0296, 0.3596], ["C", "4e", 0.1502, 0.6427, 0.1355], ["C", "4e", 0.4531, 0.5817, 0.3431], ["H", "4e", 0.3984, 0.0438, 0.1219], ["H", "4e", 0.44, 0.6428, 0.4166], ["S", "4e", 0.2289, 0.1373, 0.4784], ["S", "4e", 0.2756, 0.042, 0.8098], ["S", "4e", 0.4039, 0.6668, 0.1924], ["Br", "4e", 0.0044, 0.6668, 0.4398], ["Br", "4e", 0.2536, 0.5871, 0.8118]], "relaxed_in": "r²SCAN+rVV10", "starting_structure": "a measured one from the Crystallography Open Database"}, "values": {"mean_charges_e": {"C": -0.18, "H": 0.09, "S": 0.23, "Br": 0.0}, "charges_of_unlike_sites_e": {"C1": -0.24, "C2": -0.11, "C3": -0.24, "C4": -0.11, "C5": -0.19, "S1": 0.37, "S2": 0.16, "S3": 0.16}, "mean_basin_volumes_Å3": {"C": 9.7, "H": 6.5, "S": 26.0, "Br": 33.9}}, "ground_state": {"method": "r²SCAN+rVV10", "program": "our DFT code", "energy_above_hull_meV_per_atom": 279, "magnetic_order": "none"}, "run_times": {"this_property": ["Our DFT code, r²SCAN+rVV10 single point with Bader charges (48 atoms, 48 k-points): 28 s on 16 vCPUs (AMD EPYC)."]}}